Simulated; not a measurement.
{"formula": "In6SnBi2", "space_group": "C2/m", "property": "plasma frequency and Fermi velocity", "method": {"name": "r²SCAN+rVV10", "program": "The DFT code and BoltzTraP2 26.3.1", "known_error": "In our tests on 28 metals, its plasma frequencies missed the measured ones by 13% in the median and were mostly too high, most of all in the magnets Fe and FeSn, at 1.7 and 2.6 times the measured."}, "notes": ["BoltzTraP2 interpolated the bands from 13707 irreducible k-points. The sums over the Fermi surface are at 300 K, without spin–orbit coupling. The plasma frequency is Drude's, unscreened. All electrons are taken to have one mean free path λ, which isn't calculated. Correlations that make electrons heavier are left out."], "caution": "The crystal's structure or ground state is in some doubt; see the notes after the results.", "values": {"plasma_frequency_eV": 5.94, "rms_fermi_velocity_1e5_m_per_s": 9.04, "resistivity_times_mean_free_path_1e-16_ohm_m2": 13.6, "lowest_plasma_frequency_eV": 5.11, "highest_plasma_frequency_eV": 6.41, "resistivity_times_mean_free_path_along_best_axis_1e-16_ohm_m2": 12.0, "resistivity_times_mean_free_path_along_worst_axis_1e-16_ohm_m2": 17.0}, "structure": {"cell": {"a": 13.691, "b": 4.248, "c": 8.811, "beta": 97.1}, "sites": [["In", "4i", 0.0583, 0, 0.666], ["In", "4i", 0.2801, 0, 0.3496], ["In", "4i", 0.3334, 0, 0.023], ["Sn", "2a", 0, 0, 0], ["Bi", "4i", 0.3858, 0, 0.69]], "relaxed_in": "r²SCAN+rVV10", "starting_structure": "a calculated one from the Alexandria database"}, "ground_state": {"method": "r²SCAN+rVV10", "program": "dft", "energy_above_hull_meV_per_atom": 50, "magnetic_order": "none"}, "notes_on_the_results": {"notes": ["The plasma frequency is 6.41 eV along b, 6.20 at 27° from the normal to the ab plane and 5.11 at 4° from [10−1], with a root mean square of 5.94. On their own k-mesh, these sums have 0.47 states per eV and atom at the Fermi level.", "The resistivity times λ is 12.0 × 10⁻¹⁶ Ω m² along b, 12.6 at 23° from the normal to the ab plane and 17.0 at 7° from [10−1], with a harmonic mean of 13.6.", "The remaining notes are on the crystal's structure and ground state.", "The crystal's relaxation moved far from the starting structure."]}, "run_times": {"this_property": ["r²SCAN+rVV10 single point with band energies, 19 runs (9 atoms, 200 k-points): from 14 s (bands at 91 k-points) to 70 s (bands at 1,958 k-points) on 16 vCPUs (AMD EPYC), summing to 12 min.", "BoltzTraP2, band interpolation and Boltzmann transport, 4 runs (9 atoms, 8 bands): from 12 s (91 irreducible k-points) to 32 s (1,675 irreducible k-points) on 4 vCPUs (AMD EPYC), summing to 87 s.", "BoltzTraP2, band interpolation and Boltzmann transport, 2 runs (9 atoms, 8 bands): 66 s (4,912 irreducible k-points) and 9.4 min (13,707 irreducible k-points) on 32 vCPUs.", "Together these used 9.0 vCPU-hours."]}}